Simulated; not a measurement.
{"material": "amorphous AlGaO₃ on 4H-SiC", "family": "amorphous insulators on GaN and silicon carbide", "design": {"channel": "4H-SiC", "host": "Al", "guest": "Ga", "share": 0.5, "nitrogen": 0}, "what": "one periodic stack of amorphous AlGaO₃ and 4H-SiC(0001), with two interfaces", "formula": "Al23Ga23C120H24O81Si120", "method": "Quenched from the melt with the learned potential PET-MAD, and partly relaxed in r²SCAN with the channel's inner planes held. The barriers use this stack's line-up, HSE06 edges for the channel, and dielectric-dependent PBE0 edges for the vibrating glass. The channel is two mirrored halves, whose backs are capped with hydrogen and face each other across a gap.", "check_against_measurements": {"summary": "Barriers for holes were compared with 18 photoemission values from three groups, mostly of simple oxides on GaN. A change of insulator within one group's values was 0.63 eV off, against 1.03 eV for predicting no change, but among the metal oxides alone it was hardly better than predicting no change. Barriers for electrons failed the same check (1.6 eV off, no better than no change), and oxynitrides, the interface's own dipole and the other properties are unchecked.", "properties": {"barrier for holes": {"bar": "missed, with an error in a change of 0.63 eV, where 0.5 was allowed and predicting no change gives 1.03", "least_change_taken_as_resolved": "0.65 eV"}}, "failed": {"barrier for electrons": "an error in a change of 1.63 eV, against a bar of 0.50 and 1.60 for predicting no change"}}, "known_limit": "Against 12 measured cases on GaN and SiC, ten of this method's conduction edges were within about 0.8 eV, as often high as low. MgO's was about 3 eV too low, and that of an oxide of Al and Ti 1.5 eV too high. So a change in the barrier for electrons between insulators was no better than predicting none.", "caveats": ["By our own rule, a cell is partly crystallised if its cations' strongest Bragg peak is over half a perfect crystal's. Glassy ones have 0.15 to 0.4 of it, and some lie between.", "The hybrid's gaps of these glasses can miss those of real films by about 2 eV either way. Silica's is 9.9 eV against a measured 8.9 (Afanas'ev and Stesmans, 2000), and MgO's barriers on GaN are 2.3 eV for holes and 0.1 for electrons, against a measured 1.2 and 2.8 (Supardan and colleagues, 2019)."], "against_photoemission": "This very pair wasn't compared. In the check's Al₂O₃ on 4H-SiC, the insulator's conduction edge over the channel's valence edge is 0.82 eV below one group's measured value, and the barrier for holes is 0.71 eV above one group's measured value. In the check's Al₂Hf₂O₇ on 4H-SiC, the insulator's conduction edge over the channel's valence edge is 0.24 eV below one group's measured value, and the barrier for holes is 1.01 eV above one group's measured value. This design may miss by another amount.", "quench_ps": 14.4, "partly_crystallised": false, "strongest_bragg_peak_of_the_cations": 0.331, "barriers_ev": {"electrons": -0.063, "holes": 2.753}, "r2scan_gap_at_one_k_point_ev": 2.01, "largest_force_left_ev_angstrom": 0.101, "structure_from_learned_potential": {"lattice_angstrom": [[9.228, 5.328, 0.0], [-9.228, 5.328, 0.0], [0.0, 0.0, 44.593]], "sites_fractional": [["Si", 0.9997, 0.5058, 0.6155], ["Si", 0.1649, 0.8392, 0.6161], ["Si", 0.0002, 0.0063, 0.6138], ["Si", 0.169, 0.3389, 0.6139], ["Si", 0.3346, 0.6725, 0.6167], ["Si", 0.3336, 0.1713, 0.6143], ["Si", 0.5007, 0.5049, 0.6153], ["Si", 0.6692, 0.8399, 0.614], ["Si", 0.5029, 0.0054, 0.6158], ["Si", 0.6669, 0.3379, 0.6151], ["Si", 0.8316, 0.6731, 0.6147], ["Si", 0.8385, 0.1734, 0.6148], ["C", 0.1667, 0.6725, 0.6019], ["C", 0.3341, 0.0034, 0.6017], ["C", 0.1676, 0.1704, 0.5999], ["C", 0.3351, 0.5056, 0.601], ["C", 0.5011, 0.8384, 0.6011], ["C", 0.5003, 0.3369, 0.6007], ["C", 0.6659, 0.6706, 0.6005], ["C", 0.8356, 0.0066, 0.5997], ["C", 0.6699, 0.1718, 0.6012], ["C", 0.8329, 0.5055, 0.601], ["C", 0.9993, 0.838, 0.6006], ["C", 0.0021, 0.3402, 0.6007], ["Si", 0.1667, 0.6677, 0.5589], ["Si", 0.3334, 0.0001, 0.5587], ["Si", 0.1668, 0.1671, 0.5579], ["Si", 0.3338, 0.5013, 0.5585], ["Si", 0.4999, 0.8341, 0.5586], ["Si", 0.5, 0.3338, 0.5583], ["Si", 0.6662, 0.667, 0.5582], ["Si", 0.8337, 0.0013, 0.5578], ["Si", 0.6673, 0.1674, 0.5585], ["Si", 0.8331, 0.5009, 0.5585], ["Si", 0.9998, 0.8338, 0.5582], ["Si", 0.0002, 0.3346, 0.5583], ["C", 0.1667, 0.5, 0.5441], ["C", 0.3333, 0.8333, 0.5441], ["C", 0.1667, 1.0, 0.5441], ["C", 0.3333, 0.3333, 0.5441], ["C", 0.5, 0.6667, 0.5441], ["C", 0.5, 0.1667, 0.5441], ["C", 0.6667, 0.5, 0.5441], ["C", 0.8333, 0.8333, 0.5441], ["C", 0.6667, 1.0, 0.5441], ["C", 0.8333, 0.3333, 0.5441], ["C", 0.0, 0.6667, 0.5441], ["C", 0.0, 0.1667, 0.5441], ["Si", 0.1667, 0.5, 0.5016], ["Si", 0.3333, 0.8333, 0.5016], ["Si", 0.1667, 1.0, 0.5016], ["Si", 0.3333, 0.3333, 0.5016], ["Si", 0.5, 0.6667, 0.5016], ["Si", 0.5, 0.1667, 0.5016], ["Si", 0.6667, 0.5, 0.5016], ["Si", 0.8333, 0.8333, 0.5016], ["Si", 0.6667, 1.0, 0.5016], ["Si", 0.8333, 0.3333, 0.5016], ["Si", 0.0, 0.6667, 0.5016], ["Si", 0.0, 0.1667, 0.5016], ["C", 0.1667, 0.6667, 0.4875], ["C", 0.3333, 0.0, 0.4875], ["C", 0.1667, 0.1667, 0.4875], ["C", 0.3333, 0.5, 0.4875], ["C", 0.5, 0.8333, 0.4875], ["C", 0.5, 0.3333, 0.4875], ["C", 0.6667, 0.6667, 0.4875], ["C", 0.8333, 0.0, 0.4875], ["C", 0.6667, 0.1667, 0.4875], ["C", 0.8333, 0.5, 0.4875], ["C", 0.0, 0.8333, 0.4875], ["C", 0.0, 0.3333, 0.4875], ["Si", 0.1667, 0.6667, 0.4451], ["Si", 0.3333, 0.0, 0.4451], ["Si", 0.1667, 0.1667, 0.4451], ["Si", 0.3333, 0.5, 0.4451], ["Si", 0.5, 0.8333, 0.4451], ["Si", 0.5, 0.3333, 0.4451], ["Si", 0.6667, 0.6667, 0.4451], ["Si", 0.8333, 0.0, 0.4451], ["Si", 0.6667, 0.1667, 0.4451], ["Si", 0.8333, 0.5, 0.4451], ["Si", 0.0, 0.8333, 0.4451], ["Si", 0.0, 0.3333, 0.4451], ["C", 1.0, 0.5, 0.4312], ["C", 0.1667, 0.8333, 0.4312], ["C", 0.0, 0.0, 0.4312], ["C", 0.1667, 0.3333, 0.4312], ["C", 0.3333, 0.6667, 0.4312], ["C", 0.3333, 0.1667, 0.4312], ["C", 0.5, 0.5, 0.4312], ["C", 0.6667, 0.8333, 0.4312], ["C", 0.5, 1.0, 0.4312], ["C", 0.6667, 0.3333, 0.4312], ["C", 0.8333, 0.6667, 0.4312], ["C", 0.8333, 0.1667, 0.4312], ["Si", 1.0, 0.5, 0.3887], ["Si", 0.1667, 0.8333, 0.3887], ["Si", 0.0, 0.0, 0.3887], ["Si", 0.1667, 0.3333, 0.3887], ["Si", 0.3333, 0.6667, 0.3887], ["Si", 0.3333, 0.1667, 0.3887], ["Si", 0.5, 0.5, 0.3887], ["Si", 0.6667, 0.8333, 0.3887], ["Si", 0.5, 1.0, 0.3887], ["Si", 0.6667, 0.3333, 0.3887], ["Si", 0.8333, 0.6667, 0.3887], ["Si", 0.8333, 0.1667, 0.3887], ["C", 0.1667, 0.6667, 0.3745], ["C", 0.3333, 0.0, 0.3745], ["C", 0.1667, 0.1667, 0.3745], ["C", 0.3333, 0.5, 0.3745], ["C", 0.5, 0.8333, 0.3745], ["C", 0.5, 0.3333, 0.3745], ["C", 0.6667, 0.6667, 0.3745], ["C", 0.8333, 0.0, 0.3745], ["C", 0.6667, 0.1667, 0.3745], ["C", 0.8333, 0.5, 0.3745], ["C", 0.0, 0.8333, 0.3745], ["C", 0.0, 0.3333, 0.3745], ["H", 0.1667, 0.6667, 0.3506], ["H", 0.3333, 0.0, 0.3506], ["H", 0.1667, 0.1667, 0.3506], ["H", 0.3333, 0.5, 0.3506], ["H", 0.5, 0.8333, 0.3506], ["H", 0.5, 0.3333, 0.3506], ["H", 0.6667, 0.6667, 0.3506], ["H", 0.8333, 0.0, 0.3506], ["H", 0.6667, 0.1667, 0.3506], ["H", 0.8333, 0.5, 0.3506], ["H", 0.0, 0.8333, 0.3506], ["H", 0.0, 0.3333, 0.3506], ["Si", 0.0011, 0.5024, 0.0008], ["Si", 0.1678, 0.8354, 0.9994], ["Si", 0.0019, 0.9998, 0.9992], ["Si", 0.1657, 0.3327, 0.0022], ["Si", 0.3333, 0.665, 0.9992], ["Si", 0.3311, 0.1661, 0.001], ["Si", 0.497, 0.5007, 0.0005], ["Si", 0.6648, 0.8309, 0.9981], ["Si", 0.5036, 0.0034, 0.0008], ["Si", 0.6634, 0.3335, 0.9992], ["Si", 0.8315, 0.6693, 0.9988], ["Si", 0.8323, 0.1695, 0.9989], ["C", 0.1691, 0.6704, 0.0138], ["C", 0.3338, 0.0008, 0.0141], ["C", 0.1652, 0.1652, 0.0147], ["C", 0.3324, 0.5, 0.0151], ["C", 0.5003, 0.8341, 0.0132], ["C", 0.4978, 0.3337, 0.0138], ["C", 0.6651, 0.6658, 0.0138], ["C", 0.8336, 0.0003, 0.0122], ["C", 0.6675, 0.17, 0.0143], ["C", 0.8307, 0.5012, 0.0131], ["C", 0.0, 0.8329, 0.0134], ["C", 0.9992, 0.3336, 0.0144], ["Si", 0.1675, 0.6678, 0.0562], ["Si", 0.3332, 0.9998, 0.0566], ["Si", 0.1662, 0.166, 0.0569], ["Si", 0.3334, 0.5004, 0.0569], ["Si", 0.5002, 0.8333, 0.0559], ["Si", 0.4998, 0.3335, 0.0564], ["Si", 0.6665, 0.6666, 0.0562], ["Si", 0.8333, 0.9999, 0.0555], ["Si", 0.6671, 0.1675, 0.0564], ["Si", 0.8324, 0.5003, 0.0559], ["Si", 0.9998, 0.8329, 0.0561], ["Si", 0.9995, 0.3331, 0.0565], ["C", 0.1667, 0.5, 0.0705], ["C", 0.3333, 0.8333, 0.0705], ["C", 0.1667, 1.0, 0.0705], ["C", 0.3333, 0.3333, 0.0705], ["C", 0.5, 0.6667, 0.0705], ["C", 0.5, 0.1667, 0.0705], ["C", 0.6667, 0.5, 0.0705], ["C", 0.8333, 0.8333, 0.0705], ["C", 0.6667, 1.0, 0.0705], ["C", 0.8333, 0.3333, 0.0705], ["C", 0.0, 0.6667, 0.0705], ["C", 0.0, 0.1667, 0.0705], ["Si", 0.1667, 0.5, 0.1129], ["Si", 0.3333, 0.8333, 0.1129], ["Si", 0.1667, 1.0, 0.1129], ["Si", 0.3333, 0.3333, 0.1129], ["Si", 0.5, 0.6667, 0.1129], ["Si", 0.5, 0.1667, 0.1129], ["Si", 0.6667, 0.5, 0.1129], ["Si", 0.8333, 0.8333, 0.1129], ["Si", 0.6667, 1.0, 0.1129], ["Si", 0.8333, 0.3333, 0.1129], ["Si", 0.0, 0.6667, 0.1129], ["Si", 0.0, 0.1667, 0.1129], ["C", 0.1667, 0.6667, 0.1271], ["C", 0.3333, 0.0, 0.1271], ["C", 0.1667, 0.1667, 0.1271], ["C", 0.3333, 0.5, 0.1271], ["C", 0.5, 0.8333, 0.1271], ["C", 0.5, 0.3333, 0.1271], ["C", 0.6667, 0.6667, 0.1271], ["C", 0.8333, 0.0, 0.1271], ["C", 0.6667, 0.1667, 0.1271], ["C", 0.8333, 0.5, 0.1271], ["C", 0.0, 0.8333, 0.1271], ["C", 0.0, 0.3333, 0.1271], ["Si", 0.1667, 0.6667, 0.1694], ["Si", 0.3333, 0.0, 0.1694], ["Si", 0.1667, 0.1667, 0.1694], ["Si", 0.3333, 0.5, 0.1694], ["Si", 0.5, 0.8333, 0.1694], ["Si", 0.5, 0.3333, 0.1694], ["Si", 0.6667, 0.6667, 0.1694], ["Si", 0.8333, 0.0, 0.1694], ["Si", 0.6667, 0.1667, 0.1694], ["Si", 0.8333, 0.5, 0.1694], ["Si", 0.0, 0.8333, 0.1694], ["Si", 0.0, 0.3333, 0.1694], ["C", 1.0, 0.5, 0.1834], ["C", 0.1667, 0.8333, 0.1834], ["C", 0.0, 0.0, 0.1834], ["C", 0.1667, 0.3333, 0.1834], ["C", 0.3333, 0.6667, 0.1834], ["C", 0.3333, 0.1667, 0.1834], ["C", 0.5, 0.5, 0.1834], ["C", 0.6667, 0.8333, 0.1834], ["C", 0.5, 1.0, 0.1834], ["C", 0.6667, 0.3333, 0.1834], ["C", 0.8333, 0.6667, 0.1834], ["C", 0.8333, 0.1667, 0.1834], ["Si", 1.0, 0.5, 0.2259], ["Si", 0.1667, 0.8333, 0.2259], ["Si", 0.0, 0.0, 0.2259], ["Si", 0.1667, 0.3333, 0.2259], ["Si", 0.3333, 0.6667, 0.2259], ["Si", 0.3333, 0.1667, 0.2259], ["Si", 0.5, 0.5, 0.2259], ["Si", 0.6667, 0.8333, 0.2259], ["Si", 0.5, 1.0, 0.2259], ["Si", 0.6667, 0.3333, 0.2259], ["Si", 0.8333, 0.6667, 0.2259], ["Si", 0.8333, 0.1667, 0.2259], ["C", 0.1667, 0.6667, 0.24], ["C", 0.3333, 0.0, 0.24], ["C", 0.1667, 0.1667, 0.24], ["C", 0.3333, 0.5, 0.24], ["C", 0.5, 0.8333, 0.24], ["C", 0.5, 0.3333, 0.24], ["C", 0.6667, 0.6667, 0.24], ["C", 0.8333, 0.0, 0.24], ["C", 0.6667, 0.1667, 0.24], ["C", 0.8333, 0.5, 0.24], ["C", 0.0, 0.8333, 0.24], ["C", 0.0, 0.3333, 0.24], ["H", 0.1667, 0.6667, 0.264], ["H", 0.3333, 0.0, 0.264], ["H", 0.1667, 0.1667, 0.264], ["H", 0.3333, 0.5, 0.264], ["H", 0.5, 0.8333, 0.264], ["H", 0.5, 0.3333, 0.264], ["H", 0.6667, 0.6667, 0.264], ["H", 0.8333, 0.0, 0.264], ["H", 0.6667, 0.1667, 0.264], ["H", 0.8333, 0.5, 0.264], ["H", 0.0, 0.8333, 0.264], ["H", 0.0, 0.3333, 0.264], ["Al", 0.6843, 0.7084, 0.9348], ["Al", 0.3067, 0.4877, 0.9433], ["O", 0.7886, 0.3831, 0.7663], ["O", 0.3154, 0.4894, 0.6978], ["O", 0.8461, 0.8523, 0.9159], ["O", 0.1668, 0.1887, 0.6934], ["O", 0.1956, 0.87, 0.8089], ["O", 0.4655, 0.5193, 0.7735], ["O", 0.8085, 0.4819, 0.86], ["O", 0.4642, 0.8464, 0.8588], ["Al", 0.7511, 0.9666, 0.7774], ["Ga", 0.6975, 0.1955, 0.9371], ["O", 0.1775, 0.487, 0.9155], ["Ga", 0.9995, 0.8255, 0.9361], ["O", 0.2957, 0.6194, 0.7413], ["O", 0.8087, 0.9872, 0.697], ["Ga", 0.5083, 0.8658, 0.9011], ["O", 0.1769, 0.3284, 0.9653], ["O", 0.666, 0.3418, 0.6519], ["O", 0.6983, 0.8936, 0.8149], ["O", 0.5223, 0.8276, 0.7005], ["Al", 0.3531, 0.0534, 0.8903], ["O", 0.3259, 0.3514, 0.9191], ["O", 0.5013, 0.4177, 0.856], ["O", 0.7054, 0.7032, 0.7006], ["O", 0.3059, 0.8937, 0.7529], ["O", 0.1113, 0.6444, 0.8465], ["Ga", 0.1722, 0.3648, 0.8839], ["O", 0.593, 0.3642, 0.8053], ["O", 0.6903, 0.856, 0.6501], ["O", 0.6719, 0.1814, 0.6962], ["Al", 0.6743, 0.8316, 0.7222], ["O", 0.0088, 0.8764, 0.6968], ["O", 0.1532, 0.0534, 0.7545], ["O", 0.8819, 0.6285, 0.809], ["O", 0.8316, 0.6916, 0.9618], ["O", 0.691, 0.6821, 0.8495], ["Al", 0.9134, 0.1875, 0.8366], ["O", 0.1694, 0.3281, 0.6503], ["O", 0.8356, 0.5244, 0.695], ["Ga", 0.7988, 0.5142, 0.9004], ["Ga", 0.6276, 0.2147, 0.7801], ["O", 0.646, 0.531, 0.9149], ["O", 0.1479, 0.8492, 0.6531], ["O", 0.9913, 0.7252, 0.7493], ["O", 0.191, 0.2264, 0.8605], ["Ga", 0.163, 0.1722, 0.9393], ["O", 0.958, 0.3489, 0.8127], ["O", 0.2971, 0.2555, 0.8028], ["Al", 0.3534, 0.0051, 0.9451], ["O", 0.5013, 0.4989, 0.6521], ["O", 0.9835, 0.6603, 0.9133], ["O", 0.5137, 0.0191, 0.6525], ["Ga", 0.5965, 0.9846, 0.8316], ["O", 0.8377, 0.9054, 0.7516], ["O", 0.7709, 0.1432, 0.7726], ["Ga", 0.6895, 0.511, 0.833], ["O", 0.6431, 0.3238, 0.9621], ["Ga", 0.9888, 0.8892, 0.7383], ["Al", 0.9337, 0.3326, 0.7731], ["Al", 0.3183, 0.0616, 0.7411], ["O", 0.8241, 0.1773, 0.9628], ["O", 0.7372, 0.1497, 0.8451], ["Al", 0.3458, 0.676, 0.6915], ["O", 0.5108, 0.0354, 0.801], ["O", 0.324, 0.5388, 0.8608], ["O", 0.4854, 0.496, 0.9628], ["Al", 0.8472, 0.0201, 0.9063], ["Ga", 0.3019, 0.6793, 0.841], ["O", 0.9889, 0.5088, 0.6523], ["Ga", 0.0225, 0.508, 0.9265], ["Ga", 0.1646, 0.6996, 0.7418], ["O", 0.8788, 0.0166, 0.8658], ["O", 0.3638, 0.9113, 0.9103], ["Ga", 0.5151, 0.5858, 0.8721], ["O", 0.9961, 0.3277, 0.7007], ["O", 0.3296, 0.0588, 0.7017], ["Al", 0.1736, 0.0287, 0.6778], ["Al", 0.3423, 0.886, 0.7911], ["O", 0.0076, 0.5134, 0.9656], ["O", 0.325, 0.157, 0.963], ["Ga", 0.6496, 0.0002, 0.6781], ["Al", 0.9036, 0.5708, 0.7725], ["Al", 0.834, 0.851, 0.6742], ["O", 0.0265, 0.0036, 0.9622], ["O", 0.9889, 0.8693, 0.8481], ["Al", 0.3518, 0.255, 0.8413], ["O", 0.3519, 0.1016, 0.8546], ["O", 0.3358, 0.6784, 0.6523], ["Al", 0.4582, 0.3574, 0.7806], ["O", 0.0832, 0.3005, 0.7596], ["O", 0.0306, 0.159, 0.9106], ["Ga", 0.5016, 0.3537, 0.9355], ["O", 0.4789, 0.178, 0.9177], ["O", 0.1721, 0.6825, 0.7005], ["O", 0.6566, 0.8123, 0.9622], ["O", 0.6854, 0.0299, 0.9119], ["Ga", 0.0754, 0.0376, 0.8738], ["O", 0.4646, 0.2128, 0.7591], ["O", 0.049, 0.5364, 0.7664], ["O", 0.8563, 0.1804, 0.6521], ["Ga", 0.018, 0.6757, 0.6778], ["Al", 0.3388, 0.356, 0.6769], ["Ga", 0.9566, 0.4522, 0.8456], ["Al", 0.0159, 0.1993, 0.6757], ["Ga", 0.1666, 0.4197, 0.7259], ["O", 0.3626, 0.7288, 0.8009], ["Al", 0.0465, 0.7593, 0.8286], ["O", 0.1727, 0.0076, 0.9079], ["O", 0.8286, 0.3665, 0.9151], ["O", 0.001, 0.3286, 0.8663], ["Ga", 0.8424, 0.3548, 0.6827], ["Ga", 0.1193, 0.17, 0.7822], ["O", 0.506, 0.3635, 0.6953], ["Al", 0.8179, 0.867, 0.8395], ["O", 0.538, 0.7035, 0.9069], ["O", 0.5859, 0.8261, 0.7581], ["O", 0.8262, 0.6864, 0.652], ["O", 0.9637, 0.0904, 0.8084], ["Al", 0.6678, 0.5323, 0.6819], ["O", 0.1793, 0.8592, 0.9616], ["O", 0.9979, 0.0108, 0.6515], ["O", 0.3274, 0.1715, 0.6516], ["Al", 0.4314, 0.6615, 0.7695], ["O", 0.5048, 0.0189, 0.9639], ["O", 0.3315, 0.6423, 0.9633], ["Ga", 0.5107, 0.1949, 0.6816]]}, "structure_after_r2scan": {"lattice_angstrom": [[9.228, 5.328, 0.0], [-9.228, 5.328, 0.0], [0.0, 0.0, 44.593]], "sites_fractional": [["Si", 0.9991, 0.5009, 0.6151], ["Si", 0.1639, 0.834, 0.6158], ["Si", 0.9987, 0.0012, 0.6138], ["Si", 0.1687, 0.3343, 0.6136], ["Si", 0.3335, 0.6673, 0.6161], ["Si", 0.3323, 0.1662, 0.6141], ["Si", 0.4994, 0.4993, 0.6152], ["Si", 0.6676, 0.8351, 0.6139], ["Si", 0.5017, 0.0008, 0.6157], ["Si", 0.666, 0.3339, 0.615], ["Si", 0.8305, 0.6679, 0.6143], ["Si", 0.8379, 0.1692, 0.6148], ["C", 0.1661, 0.6684, 0.6017], ["C", 0.3332, 0.9992, 0.6017], ["C", 0.1662, 0.1657, 0.6], ["C", 0.3344, 0.5014, 0.6008], ["C", 0.5, 0.8344, 0.6012], ["C", 0.4992, 0.3325, 0.6006], ["C", 0.6647, 0.6664, 0.6005], ["C", 0.8343, 0.0023, 0.6], ["C", 0.6689, 0.168, 0.6015], ["C", 0.8323, 0.5014, 0.601], ["C", 0.9985, 0.834, 0.6007], ["C", 0.0017, 0.3359, 0.6007], ["Si", 0.1665, 0.6671, 0.5588], ["Si", 0.3332, 0.9994, 0.5586], ["Si", 0.1665, 0.1662, 0.5579], ["Si", 0.3338, 0.5004, 0.5584], ["Si", 0.4998, 0.8335, 0.5586], ["Si", 0.4997, 0.3331, 0.5583], ["Si", 0.6659, 0.6662, 0.5582], ["Si", 0.8336, 0.0007, 0.5579], ["Si", 0.6672, 0.1668, 0.5586], ["Si", 0.833, 0.5002, 0.5584], ["Si", 0.9996, 0.8333, 0.5582], ["Si", 0.0002, 0.3339, 0.5582], ["C", 0.1667, 0.5, 0.5441], ["C", 0.3333, 0.8333, 0.5441], ["C", 0.1667, 1.0, 0.5441], ["C", 0.3333, 0.3333, 0.5441], ["C", 0.5, 0.6667, 0.5441], ["C", 0.5, 0.1667, 0.5441], ["C", 0.6667, 0.5, 0.5441], ["C", 0.8333, 0.8333, 0.5441], ["C", 0.6667, 1.0, 0.5441], ["C", 0.8333, 0.3333, 0.5441], ["C", 0.0, 0.6667, 0.5441], ["C", 0.0, 0.1667, 0.5441], ["Si", 0.1667, 0.5, 0.5016], ["Si", 0.3333, 0.8333, 0.5016], ["Si", 0.1667, 1.0, 0.5016], ["Si", 0.3333, 0.3333, 0.5016], ["Si", 0.5, 0.6667, 0.5016], ["Si", 0.5, 0.1667, 0.5016], ["Si", 0.6667, 0.5, 0.5016], ["Si", 0.8333, 0.8333, 0.5016], ["Si", 0.6667, 1.0, 0.5016], ["Si", 0.8333, 0.3333, 0.5016], ["Si", 0.0, 0.6667, 0.5016], ["Si", 0.0, 0.1667, 0.5016], ["C", 0.1667, 0.6667, 0.4875], ["C", 0.3333, 0.0, 0.4875], ["C", 0.1667, 0.1667, 0.4875], ["C", 0.3333, 0.5, 0.4875], ["C", 0.5, 0.8333, 0.4875], ["C", 0.5, 0.3333, 0.4875], ["C", 0.6667, 0.6667, 0.4875], ["C", 0.8333, 0.0, 0.4875], ["C", 0.6667, 0.1667, 0.4875], ["C", 0.8333, 0.5, 0.4875], ["C", 0.0, 0.8333, 0.4875], ["C", 0.0, 0.3333, 0.4875], ["Si", 0.1667, 0.6667, 0.4451], ["Si", 0.3333, 0.0, 0.4451], ["Si", 0.1667, 0.1667, 0.4451], ["Si", 0.3333, 0.5, 0.4451], ["Si", 0.5, 0.8333, 0.4451], ["Si", 0.5, 0.3333, 0.4451], ["Si", 0.6667, 0.6667, 0.4451], ["Si", 0.8333, 0.0, 0.4451], ["Si", 0.6667, 0.1667, 0.4451], ["Si", 0.8333, 0.5, 0.4451], ["Si", 0.0, 0.8333, 0.4451], ["Si", 0.0, 0.3333, 0.4451], ["C", 1.0, 0.5, 0.4312], ["C", 0.1667, 0.8333, 0.4312], ["C", 0.0, 0.0, 0.4312], ["C", 0.1667, 0.3333, 0.4312], ["C", 0.3333, 0.6667, 0.4312], ["C", 0.3333, 0.1667, 0.4312], ["C", 0.5, 0.5, 0.4312], ["C", 0.6667, 0.8333, 0.4312], ["C", 0.5, 1.0, 0.4312], ["C", 0.6667, 0.3333, 0.4312], ["C", 0.8333, 0.6667, 0.4312], ["C", 0.8333, 0.1667, 0.4312], ["Si", 1.0, 0.5, 0.3887], ["Si", 0.1667, 0.8333, 0.3887], ["Si", 0.0, 0.0, 0.3887], ["Si", 0.1667, 0.3333, 0.3887], ["Si", 0.3333, 0.6667, 0.3887], ["Si", 0.3333, 0.1667, 0.3887], ["Si", 0.5, 0.5, 0.3887], ["Si", 0.6667, 0.8333, 0.3887], ["Si", 0.5, 1.0, 0.3887], ["Si", 0.6667, 0.3333, 0.3887], ["Si", 0.8333, 0.6667, 0.3887], ["Si", 0.8333, 0.1667, 0.3887], ["C", 0.1667, 0.6667, 0.3745], ["C", 0.3333, 0.0, 0.3745], ["C", 0.1667, 0.1667, 0.3745], ["C", 0.3333, 0.5, 0.3745], ["C", 0.5, 0.8333, 0.3745], ["C", 0.5, 0.3333, 0.3745], ["C", 0.6667, 0.6667, 0.3745], ["C", 0.8333, 0.0, 0.3745], ["C", 0.6667, 0.1667, 0.3745], ["C", 0.8333, 0.5, 0.3745], ["C", 0.0, 0.8333, 0.3745], ["C", 0.0, 0.3333, 0.3745], ["H", 0.1667, 0.6667, 0.3506], ["H", 0.3333, 0.0, 0.3506], ["H", 0.1667, 0.1667, 0.3506], ["H", 0.3333, 0.5, 0.3506], ["H", 0.5, 0.8333, 0.3506], ["H", 0.5, 0.3333, 0.3506], ["H", 0.6667, 0.6667, 0.3506], ["H", 0.8333, 0.0, 0.3506], ["H", 0.6667, 0.1667, 0.3506], ["H", 0.8333, 0.5, 0.3506], ["H", 0.0, 0.8333, 0.3506], ["H", 0.0, 0.3333, 0.3506], ["Si", 0.0002, 0.4994, 0.0005], ["Si", 0.1661, 0.8323, 0.9992], ["Si", 0.0002, 0.9974, 0.9995], ["Si", 0.1679, 0.3344, 0.002], ["Si", 0.3328, 0.6628, 0.9986], ["Si", 0.3304, 0.165, 0.0011], ["Si", 0.4996, 0.5005, 0.0002], ["Si", 0.6649, 0.8288, 0.9986], ["Si", 0.5041, 0.0009, 0.0007], ["Si", 0.662, 0.3294, 0.9985], ["Si", 0.8313, 0.6654, 0.9991], ["Si", 0.8334, 0.166, 0.9998], ["C", 0.1682, 0.6677, 0.0134], ["C", 0.3337, 0.999, 0.0136], ["C", 0.1649, 0.1648, 0.0145], ["C", 0.3347, 0.5, 0.0148], ["C", 0.4995, 0.832, 0.013], ["C", 0.4979, 0.3323, 0.0134], ["C", 0.6661, 0.6644, 0.0141], ["C", 0.8329, 0.9976, 0.0129], ["C", 0.6675, 0.1675, 0.0141], ["C", 0.8298, 0.4974, 0.0128], ["C", 0.9994, 0.8306, 0.0133], ["C", 0.0001, 0.3323, 0.0143], ["Si", 0.1674, 0.6674, 0.056], ["Si", 0.3333, 0.9994, 0.0564], ["Si", 0.166, 0.1661, 0.0568], ["Si", 0.3339, 0.5005, 0.0567], ["Si", 0.4999, 0.8329, 0.0559], ["Si", 0.4999, 0.3334, 0.0563], ["Si", 0.6665, 0.6661, 0.0563], ["Si", 0.8332, 0.9993, 0.0558], ["Si", 0.6671, 0.1672, 0.0564], ["Si", 0.832, 0.4993, 0.0558], ["Si", 0.9996, 0.8324, 0.0561], ["Si", 0.9998, 0.333, 0.0565], ["C", 0.1667, 0.5, 0.0705], ["C", 0.3333, 0.8333, 0.0705], ["C", 0.1667, 1.0, 0.0705], ["C", 0.3333, 0.3333, 0.0705], ["C", 0.5, 0.6667, 0.0705], ["C", 0.5, 0.1667, 0.0705], ["C", 0.6667, 0.5, 0.0705], ["C", 0.8333, 0.8333, 0.0705], ["C", 0.6667, 1.0, 0.0705], ["C", 0.8333, 0.3333, 0.0705], ["C", 0.0, 0.6667, 0.0705], ["C", 0.0, 0.1667, 0.0705], ["Si", 0.1667, 0.5, 0.1129], ["Si", 0.3333, 0.8333, 0.1129], ["Si", 0.1667, 1.0, 0.1129], ["Si", 0.3333, 0.3333, 0.1129], ["Si", 0.5, 0.6667, 0.1129], ["Si", 0.5, 0.1667, 0.1129], ["Si", 0.6667, 0.5, 0.1129], ["Si", 0.8333, 0.8333, 0.1129], ["Si", 0.6667, 1.0, 0.1129], ["Si", 0.8333, 0.3333, 0.1129], ["Si", 0.0, 0.6667, 0.1129], ["Si", 0.0, 0.1667, 0.1129], ["C", 0.1667, 0.6667, 0.1271], ["C", 0.3333, 0.0, 0.1271], ["C", 0.1667, 0.1667, 0.1271], ["C", 0.3333, 0.5, 0.1271], ["C", 0.5, 0.8333, 0.1271], ["C", 0.5, 0.3333, 0.1271], ["C", 0.6667, 0.6667, 0.1271], ["C", 0.8333, 0.0, 0.1271], ["C", 0.6667, 0.1667, 0.1271], ["C", 0.8333, 0.5, 0.1271], ["C", 0.0, 0.8333, 0.1271], ["C", 0.0, 0.3333, 0.1271], ["Si", 0.1667, 0.6667, 0.1694], ["Si", 0.3333, 0.0, 0.1694], ["Si", 0.1667, 0.1667, 0.1694], ["Si", 0.3333, 0.5, 0.1694], ["Si", 0.5, 0.8333, 0.1694], ["Si", 0.5, 0.3333, 0.1694], ["Si", 0.6667, 0.6667, 0.1694], ["Si", 0.8333, 0.0, 0.1694], ["Si", 0.6667, 0.1667, 0.1694], ["Si", 0.8333, 0.5, 0.1694], ["Si", 0.0, 0.8333, 0.1694], ["Si", 0.0, 0.3333, 0.1694], ["C", 1.0, 0.5, 0.1834], ["C", 0.1667, 0.8333, 0.1834], ["C", 0.0, 0.0, 0.1834], ["C", 0.1667, 0.3333, 0.1834], ["C", 0.3333, 0.6667, 0.1834], ["C", 0.3333, 0.1667, 0.1834], ["C", 0.5, 0.5, 0.1834], ["C", 0.6667, 0.8333, 0.1834], ["C", 0.5, 1.0, 0.1834], ["C", 0.6667, 0.3333, 0.1834], ["C", 0.8333, 0.6667, 0.1834], ["C", 0.8333, 0.1667, 0.1834], ["Si", 1.0, 0.5, 0.2259], ["Si", 0.1667, 0.8333, 0.2259], ["Si", 0.0, 0.0, 0.2259], ["Si", 0.1667, 0.3333, 0.2259], ["Si", 0.3333, 0.6667, 0.2259], ["Si", 0.3333, 0.1667, 0.2259], ["Si", 0.5, 0.5, 0.2259], ["Si", 0.6667, 0.8333, 0.2259], ["Si", 0.5, 1.0, 0.2259], ["Si", 0.6667, 0.3333, 0.2259], ["Si", 0.8333, 0.6667, 0.2259], ["Si", 0.8333, 0.1667, 0.2259], ["C", 0.1667, 0.6667, 0.24], ["C", 0.3333, 0.0, 0.24], ["C", 0.1667, 0.1667, 0.24], ["C", 0.3333, 0.5, 0.24], ["C", 0.5, 0.8333, 0.24], ["C", 0.5, 0.3333, 0.24], ["C", 0.6667, 0.6667, 0.24], ["C", 0.8333, 0.0, 0.24], ["C", 0.6667, 0.1667, 0.24], ["C", 0.8333, 0.5, 0.24], ["C", 0.0, 0.8333, 0.24], ["C", 0.0, 0.3333, 0.24], ["H", 0.1667, 0.6667, 0.264], ["H", 0.3333, 0.0, 0.264], ["H", 0.1667, 0.1667, 0.264], ["H", 0.3333, 0.5, 0.264], ["H", 0.5, 0.8333, 0.264], ["H", 0.5, 0.3333, 0.264], ["H", 0.6667, 0.6667, 0.264], ["H", 0.8333, 0.0, 0.264], ["H", 0.6667, 0.1667, 0.264], ["H", 0.8333, 0.5, 0.264], ["H", 0.0, 0.8333, 0.264], ["H", 0.0, 0.3333, 0.264], ["Al", 0.6688, 0.6799, 0.9388], ["Al", 0.3174, 0.4984, 0.9399], ["O", 0.7741, 0.3427, 0.7651], ["O", 0.3125, 0.4731, 0.6976], ["O", 0.8265, 0.8205, 0.9164], ["O", 0.1654, 0.1748, 0.6934], ["O", 0.1823, 0.8264, 0.8078], ["O", 0.4567, 0.4817, 0.7737], ["O", 0.7963, 0.4436, 0.8601], ["O", 0.4537, 0.8094, 0.8606], ["Al", 0.7497, 0.9324, 0.7789], ["Ga", 0.6951, 0.1669, 0.9383], ["O", 0.1686, 0.4717, 0.9141], ["Ga", 0.9885, 0.8014, 0.933], ["O", 0.2858, 0.5862, 0.7437], ["O", 0.7969, 0.9626, 0.6983], ["Ga", 0.4968, 0.8335, 0.9032], ["O", 0.1856, 0.3381, 0.9651], ["O", 0.6645, 0.3367, 0.652], ["O", 0.6897, 0.8517, 0.8161], ["O", 0.5133, 0.8067, 0.7013], ["Al", 0.3241, 0.0075, 0.8904], ["O", 0.3201, 0.3417, 0.9188], ["O", 0.4856, 0.3682, 0.8567], ["O", 0.6986, 0.681, 0.7001], ["O", 0.2999, 0.8608, 0.753], ["O", 0.1019, 0.6045, 0.8458], ["Ga", 0.1538, 0.3269, 0.8857], ["O", 0.5811, 0.3233, 0.8057], ["O", 0.6862, 0.8475, 0.6503], ["O", 0.6697, 0.1654, 0.6958], ["Al", 0.6654, 0.8056, 0.7224], ["O", 0.0039, 0.8557, 0.6965], ["O", 0.1464, 0.0202, 0.7538], ["O", 0.8673, 0.5821, 0.8081], ["O", 0.8259, 0.6767, 0.9618], ["O", 0.6721, 0.6357, 0.8522], ["Al", 0.9056, 0.1506, 0.8361], ["O", 0.1708, 0.319, 0.65], ["O", 0.8347, 0.5076, 0.6948], ["Ga", 0.783, 0.4799, 0.9002], ["Ga", 0.6174, 0.1751, 0.7803], ["O", 0.628, 0.4999, 0.9126], ["O", 0.1467, 0.8399, 0.653], ["O", 0.9818, 0.6919, 0.7492], ["O", 0.1708, 0.1913, 0.8599], ["Ga", 0.1495, 0.1734, 0.9425], ["O", 0.9426, 0.3103, 0.812], ["O", 0.2849, 0.2185, 0.8025], ["Al", 0.3502, 0.9944, 0.9452], ["O", 0.4994, 0.4865, 0.652], ["O", 0.9655, 0.6289, 0.9125], ["O", 0.5105, 0.0098, 0.6528], ["Ga", 0.5854, 0.9417, 0.8323], ["O", 0.8319, 0.8744, 0.7518], ["O", 0.7584, 0.104, 0.7727], ["Ga", 0.6733, 0.4673, 0.8338], ["O", 0.6346, 0.309, 0.9612], ["Ga", 0.9802, 0.8563, 0.738], ["Al", 0.9213, 0.2945, 0.7722], ["Al", 0.3111, 0.0271, 0.7406], ["O", 0.8289, 0.1678, 0.9636], ["O", 0.7283, 0.1062, 0.8454], ["Al", 0.34, 0.6567, 0.6903], ["O", 0.4997, 0.997, 0.8022], ["O", 0.3172, 0.4977, 0.8619], ["O", 0.5003, 0.5011, 0.9619], ["Al", 0.8454, 0.9944, 0.9061], ["Ga", 0.2949, 0.6383, 0.8425], ["O", 0.9893, 0.4997, 0.652], ["Ga", 0.0114, 0.4833, 0.9265], ["Ga", 0.1561, 0.6662, 0.7421], ["O", 0.8776, 0.979, 0.8661], ["O", 0.356, 0.8841, 0.9117], ["Ga", 0.5009, 0.5315, 0.8769], ["O", 0.9955, 0.3113, 0.7004], ["O", 0.3243, 0.0367, 0.7013], ["Al", 0.17, 0.0126, 0.6776], ["Al", 0.3335, 0.8476, 0.7914], ["O", 0.0033, 0.5067, 0.9651], ["O", 0.3236, 0.1572, 0.9628], ["Ga", 0.6424, 0.9801, 0.6788], ["Al", 0.8886, 0.5311, 0.7708], ["Al", 0.8267, 0.8335, 0.6744], ["O", 0.0217, 0.0007, 0.9627], ["O", 0.9698, 0.821, 0.8451], ["Al", 0.3303, 0.2177, 0.8412], ["O", 0.2992, 0.0472, 0.8547], ["O", 0.334, 0.6678, 0.6517], ["Al", 0.4486, 0.3189, 0.7808], ["O", 0.0736, 0.2664, 0.7587], ["O", 0.0217, 0.148, 0.9124], ["Ga", 0.4859, 0.3267, 0.9361], ["O", 0.4433, 0.146, 0.9163], ["O", 0.1699, 0.663, 0.7007], ["O", 0.6565, 0.8068, 0.9628], ["O", 0.6788, 0.9992, 0.9124], ["Ga", 0.0758, 0.9928, 0.8679], ["O", 0.4557, 0.1755, 0.7593], ["O", 0.0331, 0.4965, 0.7645], ["O", 0.8579, 0.1751, 0.6522], ["Ga", 0.0168, 0.662, 0.6777], ["Al", 0.3389, 0.341, 0.6764], ["Ga", 0.9437, 0.414, 0.845], ["Al", 0.0197, 0.1894, 0.6743], ["Ga", 0.1629, 0.3939, 0.7259], ["O", 0.3572, 0.693, 0.8023], ["Al", 0.0324, 0.713, 0.8269], ["O", 0.1382, 0.9501, 0.9049], ["O", 0.817, 0.336, 0.9155], ["O", 0.989, 0.2926, 0.8655], ["Ga", 0.8424, 0.3381, 0.682], ["Ga", 0.1084, 0.1357, 0.7808], ["O", 0.5022, 0.3446, 0.695], ["Al", 0.7981, 0.8181, 0.8421], ["O", 0.502, 0.6565, 0.9119], ["O", 0.5801, 0.7908, 0.7592], ["O", 0.8235, 0.6755, 0.6518], ["O", 0.951, 0.056, 0.8064], ["Al", 0.6651, 0.5111, 0.6805], ["O", 0.1766, 0.8543, 0.9614], ["O", 0.9948, 0.0027, 0.652], ["O", 0.325, 0.1621, 0.6517], ["Al", 0.4252, 0.6264, 0.7706], ["O", 0.5074, 0.016, 0.9633], ["O", 0.3319, 0.6419, 0.9626], ["Ga", 0.507, 0.1764, 0.6809]]}, "definitions": "The barrier for holes is the channel's valence edge less the insulator's, and that for electrons is the insulator's conduction edge less the channel's. By our own rule, the glass's valence edge passes over one filled level for every 20 anions, which in oxides usually puts it 0.2 to 0.7 eV under the highest, and with nitrogen can put it further. Its conduction edge passes over up to as many empty levels that are spread over fewer than ten atoms.", "run_times": ["r²SCAN and HSE06 on the channel's crystal (8 atoms): 8 s on 16 vCPUs (Intel Xeon).", "melt, quench and vibrations of the glass with PET-MAD, 6 runs (125 atoms): 2,563 to 3,198 s each on 4 vCPUs (AMD EPYC).", "r²SCAN relaxation of the glass in the DFT code, 6 runs (125 atoms): 83 to 258 s each on 16 vCPUs (AMD EPYC).", "levels of the glass in the DFT code, once with HSE06 and twice with dielectric-dependent PBE0, 6 runs (125 atoms): 264 to 330 s each on 16 vCPUs (AMD EPYC).", "melt and quench of the insulator on the channel with PET-MAD, 10 runs (295 atoms): 912 to 1,939 s each on 16 vCPUs (AMD EPYC, Intel Xeon).", "r²SCAN relaxation of the stack in the DFT code, 10 runs (391 atoms): 160 to 506 s each on 16 vCPUs (AMD EPYC, Intel Xeon)."]}